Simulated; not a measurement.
{"formula": "ZrO2", "space_group": "P2_1/c", "property": "point defect", "of": {"defect": "Si on O's site", "site": ["O", "4e", 0.4313, 0.1674, 0.6551]}, "method": {"name": "r²SCAN supercell at one k-point, searched from several starting structures in PBEsol, relaxed in VASP, given its energies by single points in our DFT code, corrected for its size, and set against HSE06's band edges, with VASP's changes of energy in a larger supercell of 144 atoms", "program": "VASP 6.6.1 for the supercells' structures, with our DFT code for their energies, our DFT code for the band edges and the permittivity, and pydefect 0.10.1 for the correction", "known_error": "This sort of defect wasn't checked systematically, but donors' levels deeper than 0.1 eV were 0.4 eV from measured ones on average, and anion vacancies' 0.6 eV; formation energies were 0.5 eV off for Schottky and Frenkel pairs, nearly all in halides, and a like calculation of neutral oxygen vacancies was 0.8 eV off; those tests had no larger supercell. All those tests but the oxygen vacancies' had VASP's energies for the supercells, and not our DFT code's. The cells weren't relaxed again in our DFT code, which would usually change the energies only slightly. A capture's relaxation and emission peak are more sensitive to that."}, "notes": ["The remaining notes are on the crystal's structure and ground state.", "The gap in r²SCAN is typically 20 to 30% too narrow, by our tests."], "caution": "Some of these results are doubtful; see the notes after them.", "structure": {"cell": {"a": 5.154, "b": 5.225, "c": 5.332, "beta": 99.41}, "sites": [["Zr", "4e", 0.2239, 0.0422, 0.2903], ["O", "4e", 0.0503, 0.7427, 0.5222], ["O", "4e", 0.4313, 0.1674, 0.6551]], "relaxed_in": "r²SCAN", "starting_structure": "a measured one from the Crystallography Open Database"}, "values": {"host_band_gap_eV": 5.21, "stable_charges": [4, 2, 0, -2], "further_charges_may_be_stable": true, "transition_levels": [{"charges": "+4/+2", "above_valence_band_eV": 3.38, "below_conduction_band_eV": 1.83}, {"charges": "+2/0", "above_valence_band_eV": 4.2, "below_conduction_band_eV": 1.0}, {"charges": "0/-2", "above_valence_band_eV": 4.6, "below_conduction_band_eV": 0.6}], "formation_energy_with_fermi_level_at_valence_band_top_eV": {"+4": -9.96, "+3": -6.11, "+2": -3.19, "+1": 1.14, "0": 5.21, "-1": 9.93, "-2": 14.42}, "formation_energy_with_fermi_level_in_mid_gap_eV": null, "growth_for_these_energies": {"favours_the_defect": "most", "chemical_potentials_from_elements_at_0_K_eV": {"Si": -0.02, "O": -4.64}, "in_equilibrium_with": ["solid ZrSi from the Materials Project", "solid ZrSiO₄ from the Materials Project"]}, "capture_of_a_carrier": {"charge_before": 2, "captures": "hole", "zero_phonon_line_eV": 2.92, "relaxation_energy_eV": 1.0, "mean_phonon_energy_meV": 61, "huang_rhys_factor": null, "classical_barrier_to_nonradiative_capture_eV": null, "emission_peak_if_radiative_eV": 1.92, "emission_width_at_300_K_eV": 0.64}}, "ground_state": {"method": "r²SCAN", "program": "our DFT code", "energy_above_hull_meV_per_atom": 0, "magnetic_order": "none"}, "notes_on_the_results": {"notes": ["Charges from +4 to −2 were calculated, in a supercell of 72 atoms whose images lie 9.6 Å apart. There, at one mean-value k-point, away from Γ, VASP relaxed 103 defect structures with PBEsol, and then, with r²SCAN, the best at each charge that the defect held. A relaxation stops, often at its first step in the second functional, once it is predicted to gain under 4 meV more in the first or 8 meV in the second, and that gain is counted. One that runs out of steps may have up to 50 meV left. The size correction (after Kumagai and Oba) uses a static permittivity of 17 to 23 by axis. Each of two sites of O had its own search through the charges. The numbers here are for the site O2, on which the defect costs least in r²SCAN, to within 0.05 eV, at a charge of 0.", "Aligned by the mean electrostatic potential, HSE06's valence-band top lies 0.70 eV below r²SCAN's, and its conduction-band bottom 0.36 eV above r²SCAN's, whose gap is 4.15 eV with the supercell's settings. Unless it is said below, a deep level stays put while those edges move, so its depth changes by that edge's shift.", "The formation energies and levels are from single points in our DFT code with r²SCAN, at the same k-point, on the structures that VASP relaxed: the perfect cell's and the defect's at charges of +4, +3, +2, +1, 0, −1 and −2. The elements' energies are our DFT code's too, as the chemical potentials are. The structures, the spins, the orbitals that decide which states count, the changes in the larger supercell and the relaxation that follows a capture are VASP's. So are r²SCAN's own gap and band edges above, and the energy by which the perfect crystal traps a carrier, which therefore compares only roughly with the energies here. Any other structure's energy is VASP's, plus the two codes' difference at the nearest of those charges.", "With r²SCAN, VASP also relaxed the states that are stable or nearly so in a larger supercell, of 144 atoms whose images lie 12.5 Å apart, and corrected them likewise. That changed their energies by +0.06 eV at +4, +0.11 eV at +3, 0.00 eV at +2, −0.01 eV at +1, +0.05 eV at 0, +0.01 eV at −1 and +0.37 eV at −2. The results include those changes, while the structures, the relaxation that follows a capture and any other state's energy are the first cell's. Counting from the valence-band top, the first cell alone gave (+4/+2) at 3.41 eV; (+2/0) at 4.18 eV; (0/−2) at 4.44 eV. A still larger cell might move (0/−2) by up to as much again, either way.", "The level (+4/+2) takes more than one electron at once (negative U), and there the charge +3 lies 0.47 eV higher. The level (+2/0) takes more than one electron at once (negative U), and there the charge +1 lies 0.13 eV higher. The level (0/−2) takes more than one electron at once (negative U), and there the charge −1 lies 0.12 eV higher.", "At a charge of −2, it has 5 Zr at 2.44 to 2.97 Å and 5 O at 2.69 to 2.95 Å, where O had 3 Zr at 2.05 to 2.16 Å and 2 O at 2.80 to 2.85 Å, and lies 1.3 Å off the site, and one O atom has moved 1.0 Å away from the defect's site. At a charge of 0, it has 1 O at 1.76 Å, where O had 3 Zr at 2.05 to 2.16 Å (of which 3 Zr are now 2.48 to 2.81 Å away), and lies 1.3 Å off the site. At a charge of +2, it has 2 O at 1.72 to 1.77 Å, where O had 3 Zr at 2.05 to 2.16 Å (of which 3 Zr are now 2.63 to 2.74 Å away), and lies 1.4 Å off the site. At a charge of +4, it has 3 O at 1.67 to 1.73 Å, where O had 3 Zr at 2.05 to 2.16 Å (of which 3 Zr are now 2.62 to 2.82 Å away), and lies 1.4 Å off the site.", "At a charge of +2 the defect can capture a hole from the valence-band top, which frees 2.92 eV. The atoms then move, by 3.3 amu^½ Å in mass-weighted distance, and give 1.00 eV to phonons, so the emission peaks at 1.92 eV. Of that relaxation, 0.39 eV is the correction for the cell's size, mostly for the ions' polarisation beyond it. The motion and its forces are only those within the cell. By the forces that set off that motion, the phonons' mean energy is 61 meV. That makes the band 0.58 eV wide at half its height in the cold, and 0.64 eV at 300 K. The classical barrier to capture and the Huang–Rhys factor are too sensitive to the small forces that were left on the initial structure to be given. Any error in HSE06's gap passes into these energies. This capture is at the level (+3/+2), 2.92 eV above the valence-band top and 2.29 eV below the conduction-band bottom. That isn't among the levels above, since the state at a charge of +3 misses being stable by 0.47 eV where it comes nearest. In that state, with one unpaired electron and 55% of the atoms' spin on two Zr, one Si and one O, it has 3 O at 1.69 to 1.90 Å, where O had 3 Zr at 2.05 to 2.16 Å (of which 3 Zr are now 2.77 to 2.91 Å away), and lies 1.7 Å off the site. Stiff modes rule the phonons' mean energy, so a Huang–Rhys factor made from it would be a lower bound. The hole is taken from its band's edge, though by this method it first traps itself in this crystal, by 0.38 eV, which would lower the zero-phonon line by as much. In our tests in GaN, this method's emission peaks were 0.15 to 0.9 eV too low.", "The levels on the other site are only for information, and are from r²SCAN's energies in the first supercell, counted from HSE06's valence-band top. On O1 it costs 0.35 eV more in mid-gap, and has (+4/+3) at 3.43 eV; (+3/+2) at 3.45 eV; (+2/+1) at 4.41 eV; (+1/−2) at 4.55 eV.", "These numbers aren't settled, and are only for information. In mid-gap the formation energy came out at 0.46 eV.", "O₂ is taken as no richer than at 1000 K and 1 bar, and all else is at 0 K. With the Fermi level less than 2.49 eV above the valence-band top its energy is below zero, so it would form until it had pushed the Fermi level back.", "The size correction reaches 1.9 eV in the first supercell, so the energy at a charge of +4 is less sure. No charge more positive than +4 was calculated, though it may reach one, so a level may be missing, and the formation energy too high. Only the nearest neighbours are listed, so longer bonds may be left out. An element's sites are numbered in the order in which the structure lists them. HSE06 often makes so wide a gap too narrow, by a few tenths of an eV or, in the widest, by over 2 eV, so levels may lie further from one edge or both than is given, and one just inside the true gap may be missed. The edges' error also passes into the formation energies of charged states, and of those with a shallow or localised carrier.", "The functionals r²SCAN and HSE06 agree that this defect can turn positive (a donor level) or negative (an acceptor level), and that it is stable at a charge of +4, +2, 0 and −2. A level counts here however deep it is, and needn't dope the crystal. Further charges may be stable in each. Of the levels that can be compared, (+4/+2) differs most: r²SCAN and HSE06 put it 65% and 64% of the way up their gaps, and differ by 1% of the gap. These results aren't independent: the hybrid starts from r²SCAN's structures and spins and tries no other charge, and r²SCAN takes HSE06's band edges. The defect wasn't calculated in DD-RSH-CAM. The programs differ too, since r²SCAN's energies are our DFT code's and a hybrid's are VASP's, which can account for part of any disagreement. In r²SCAN, the two programs put this defect's levels up to 0.04 eV apart, or 0.8% of the gap."]}, "run_times": {"this_property": ["Our DFT code, r²SCAN single point, 9 runs: from 8 s (12 atoms, 72 k-points) to 69 s (72 atoms, 1 k-point, spin-polarised, charged cell) on 4 vCPUs, summing to 5.4 min.", "Our DFT code, HSE06 single point with band energies (12 atoms, 40 k-points, bands at 5 k-points): 29 s on 16 vCPUs (AMD EPYC).", "Our DFT code, r²SCAN single point with band energies (12 atoms, 126 k-points, bands at 4 k-points): 7 s on 4 vCPUs (AMD EPYC).", "Our DFT code, r²SCAN DFPT Γ-point phonons, permittivity and Born charges with their ground state (12 atoms, 72 k-points, further k-points of its own for the field's response): 28 s on 16 vCPUs (Intel Xeon).", "pydefect, finite-size charge corrections, 98 runs: 2 to 4 s each on 4 vCPUs (AMD EPYC), summing to 4.4 min.", "Its runs, timed or not, include those on the perfect crystal, and any on an element, but not those behind its hull of competing phases."]}}